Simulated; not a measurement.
{"material": "amorphous SrTiO₃", "defect": "interstitial Al", "method": "These results are calculated by density functional theory, in the hybrid HSE06 unless a key names another functional. The film is modelled by 6 periodic cells, with no surface, which were chosen from 8 for a low energy and a wide gap. First the learned potential PET-MAD-S 1.6 quenched them from the melt at about 60 K/ps, with springs to keep hot anions from pairing. r²SCAN then aged each by keeping whichever of over 100 local disturbances lowered it, and r²SCAN+rVV10 relaxed it to zero stress. Plain r²SCAN then relaxed its atoms once more. Each site is a random hollow of a cell. The film only relaxes about the defect, and isn't melted or annealed with it, so an impurity that was there during growth may be bonded otherwise. The search can move the defect by a bond or more, and to another place at each charge. Our plane-wave PAW DFT code relaxed each charge at fixed volume and spin, first in r²SCAN (500 eV) from distorted starts and from the neighbouring charges' structures, and then in HSE06 (450 eV) from the best of those, at Γ. Spin–orbit coupling and zero-point motion are left out. Charged cells have Kumagai and Oba's correction, and vertical levels that of Gake et al., both in our own code, with the film's dielectric constants from perturbation theory in r²SCAN, at Γ in one to three of its cells.", "known_error": "In our tests, mostly on vacancies, H and main-group guests in oxides and nitrides, a site's thermodynamic level in HSE06 moved by 0.05 eV in VASP at the same structures (root mean square), by 0.2 in a cell four times as large, and by 0.2 with 60% more starts, which moved a mean of six sites by 0.1. Most hardly moved, and a few by 1 eV or more. Those starts moved HSE06's vertical levels by 0.4 eV, and formation energies in both HSE06 and r²SCAN by 0.2, apart from two sites in Si₃N₄. Where we compared them, HSE06's gaps of such cells lay from about 1.5 eV under measured ones (SiO₂ and AlN) to about 1 over (Nb₂O₅), so whether a level near an edge is in a real film's gap isn't settled.", "check_against_measurements": "In HSE06, eleven vertical levels in amorphous oxides were 0.9 eV from measured absorption, photoemission and detrapping energies (root mean square), which misses our bar of 0.6, though an absorption also has the attraction that these leave out. The error in a change was 1.2 eV, against 2.1 for predicting none. HSE06's thermodynamic levels in two silicate glasses failed against redox potentials in melts: under 80% of pairs were in order, and changes were worse than predicting none. A melt compensates each charge and these cells don't, and the errors follow the defect's charge, by about 1 eV for each unit.", "definitions": "A level is the Fermi level at which two relaxed charges are equal in energy, whatever barrier lies between them. A vertical level keeps the atoms of its first charge, and has no attraction between electron and hole. Each method's edges are its own highest filled and lowest empty levels of the same cell with nothing added. They can be tail states, and they and the film's own traps can lie on the miscoordinated atoms that a fast quench leaves. U is the level at which a charge gains an electron less that at which it loses one. It is given only at sites where every carrier is on or beside the defect, and the spin on the Al changes in both steps with no bond between anions made or broken, so its mean needn't be the difference of the mean levels. A carrier counts as spread if under about half of it lies in a sphere of 15 atoms' volume. So small a cell can't hold a shallow, hydrogen-like state. A state with no unpaired electron is spin-restricted. Each method has its own state of each charge, which is the lowest that it found, except that one with a spread carrier has to be 0.7 eV lower to count, and one with a carrier trapped elsewhere 0.5 eV. Charges that weren't tried can be lower, as the film itself can trap further carriers. A bond is any contact within 0.45 Å of the covalent radii's sum that no third atom bridges at over 80°. Formation energies have the Fermi level at the method's own valence edge, and exchange atoms with fcc Al. They leave out what the glass itself gained, where undoing the defect shows a gain. If the Al held all the change, its formal valence would be the charge. An atom's spin or share is that in its Voronoi cell.", "charges_tried": ["+3", "+2", "+1"], "site": "2 of 6", "place_angstrom": [1.22, 1.29, 0.07], "the_host_cells_atoms_by_number_of_bonds_in_r2scan": {"O": {"3": 7, "4": 38, "5": 17, "6": 1}, "Sr": {"6": 3, "7": 11, "8": 7}, "Ti": {"5": 13, "6": 8}}, "structure_before_relaxing_made_from_the_r2scan_host": {"lattice_angstrom": [[11.534, 0.091, -0.098], [0.096, 11.229, 0.126], [-0.103, 0.135, 11.488]], "positions_angstrom": {"O1": [8.38, 7.95, 10.13], "O2": [4.61, 2.37, 6.83], "O3": [7.2, 2.28, 3.67], "O4": [6.76, 10.89, 2.74], "O5": [7.69, 5.24, 9.97], "O6": [11.36, -0.36, 6.58], "O7": [10.7, 9.31, 10.95], "O8": [5.67, 4.85, 3.62], "O9": [4.94, 5.02, 6.46], "O10": [11.54, 4.86, 2.62], "O11": [4.14, 9.87, 1.78], "O12": [8.51, 5.2, 7.33], "O13": [3.15, 4.48, 2.19], "O14": [4.56, 5.57, 9.33], "O15": [10.23, 6.51, 8.68], "O16": [1.41, 1.75, 7.36], "O17": [5.02, 7.64, 6.05], "O18": [3.76, 7.0, 0.78], "O19": [5.46, 4.65, 0.82], "O20": [0.33, 8.1, 3.6], "O21": [6.53, 7.17, 8.21], "O22": [9.81, 6.85, 0.97], "O23": [11.4, 7.83, 6.53], "O24": [1.62, 9.09, 1.48], "O25": [8.96, 10.91, 8.82], "O26": [3.19, 9.41, 5.49], "O27": [11.47, 4.99, 6.57], "O28": [7.62, 8.98, 4.73], "O29": [4.01, 6.8, 3.72], "O30": [1.6, 4.91, 4.54], "O31": [1.08, 2.58, 1.64], "O32": [8.16, 2.4, 9.45], "O33": [10.43, 3.26, 4.6], "O34": [7.47, 1.26, 6.22], "O35": [4.3, 1.91, 1.58], "O36": [8.81, 4.68, 2.22], "O37": [8.95, 0.12, 3.73], "O38": [-1.6, 1.86, 7.68], "O39": [2.69, 11.01, 11.24], "O40": [9.75, 9.31, 2.16], "O41": [7.08, 6.46, 5.16], "O42": [8.62, 1.1, 1.15], "O43": [3.93, 11.09, 7.53], "O44": [9.85, 6.05, 4.87], "O45": [2.6, 3.55, 10.88], "O46": [1.91, 8.58, 10.61], "O47": [6.22, 7.1, 2.01], "O48": [0.29, 2.51, 9.98], "O49": [0.62, 5.16, 0.01], "O50": [7.99, 9.84, 0.37], "O51": [10.23, 3.5, 0.21], "O52": [2.38, 2.31, 4.07], "O53": [5.19, 2.52, 10.67], "O54": [3.86, 8.23, 8.31], "O55": [6.14, 9.72, 6.91], "O56": [5.38, 0.42, 4.87], "O57": [0.51, 10.89, 3.69], "O58": [8.76, 8.02, 7.04], "O59": [0.46, 11.06, 9.52], "O60": [2.68, 6.05, 7.46], "O61": [5.0, 9.24, 10.86], "O62": [0.21, 11.08, 0.99], "O63": [6.3, 0.81, 8.45], "Sr64": [5.18, 9.21, 3.76], "Sr65": [6.05, 3.64, 8.62], "Sr66": [1.92, 0.25, 5.49], "Sr67": [8.41, 7.09, 3.1], "Sr68": [1.54, 6.69, 1.9], "Sr69": [2.83, 1.34, 9.32], "Sr70": [2.33, 0.44, 1.95], "Sr71": [2.2, 6.3, 9.93], "Sr72": [10.47, 1.81, 2.69], "Sr73": [7.65, 3.33, 0.41], "Sr74": [10.14, 9.52, 5.13], "Sr75": [10.64, 9.05, 8.55], "Sr76": [5.95, 6.85, 10.92], "Sr77": [9.91, 0.92, 10.69], "Sr78": [8.11, 4.1, 5.07], "Sr79": [2.45, 3.83, 6.55], "Sr80": [1.92, 7.34, 5.42], "Sr81": [4.8, 2.63, 3.85], "Sr82": [10.02, 4.0, 8.96], "Sr83": [5.58, 0.08, 0.41], "Sr84": [6.84, 9.65, 9.26], "Ti85": [10.31, 6.44, 6.81], "Ti86": [1.03, 10.15, 11.15], "Ti87": [4.27, 9.33, 6.96], "Ti88": [4.43, 6.47, 7.77], "Ti89": [-0.35, 4.73, 4.76], "Ti90": [0.15, 9.56, 2.52], "Ti91": [4.87, 5.97, 2.19], "Ti92": [7.12, 8.12, 6.22], "Ti93": [3.61, 8.89, 0.33], "Ti94": [4.18, 3.4, 11.87], "Ti95": [9.34, 8.48, 0.13], "Ti96": [5.41, 0.78, 6.79], "Ti97": [8.18, 6.44, 8.71], "Ti98": [11.46, 0.96, 7.76], "Ti99": [0.76, 3.48, 11.42], "Ti100": [7.25, 0.69, 4.36], "Ti101": [10.25, 5.04, 1.25], "Ti102": [8.2, 1.19, 8.06], "Ti103": [8.43, 10.74, 2.06], "Ti104": [5.31, 6.03, 5.0], "Ti105": [1.8, 3.7, 3.04], "Al106": [1.22, 1.29, 0.07]}}, "gap_in_hse06_ev": 5.0, "gap_in_r2scan_ev": 3.65, "levels": [{"charges": "+3/+2", "above_valence_edge_in_hse06_ev": 2.97, "below_conduction_edge_in_hse06_ev": 2.03, "above_valence_edge_in_r2scan_ev": 2.44, "notes_on_hse06": ["Here the spin changes on the atoms beside the Al, and hardly on the Al itself."]}, {"charges": "+2/+1", "above_valence_edge_in_hse06_ev": 3.89, "below_conduction_edge_in_hse06_ev": 1.12, "above_valence_edge_in_r2scan_ev": 3.39, "notes_on_hse06": ["Here a carrier lies mainly on the film's atoms beyond the defect's first neighbours at charge +1, in a trap that the film has anyway or that the defect made."]}], "vertical_levels": [{"from_charge": "+3", "to_charge": "+2", "above_valence_edge_in_hse06_ev": 4.14, "below_conduction_edge_in_hse06_ev": 0.86}, {"from_charge": "+2", "to_charge": "+3", "above_valence_edge_in_hse06_ev": 1.78, "below_conduction_edge_in_hse06_ev": 3.22}], "states_in_hse06": [{"charge": "+3", "unpaired_electrons": 0, "lowest_of_the_charges_tried_at_fermi_levels": "below 2.97 eV", "formation_energy_in_r2scan_ev": -7.17, "correction_included_in_hse06_ev": 1.24, "bonds_of_the_added_Al": "O at 1.70, O at 1.75, O at 1.76, O at 1.80 Å", "other_minima": [{"uncorrected_energy_over_this_in_hse06_ev": 0.06, "unpaired_electrons": 0}], "unpaired_electrons_tried_in_either_method": [0], "starts": {"HSE06": 2, "r²SCAN": 11}, "largest_force_ev_per_angstrom": 0.048, "relaxed_positions_of_atoms_that_moved_over_0.15_angstrom": {"O11": [4.05, 9.96, 1.69], "O20": [0.44, 8.17, 3.76], "O22": [9.62, 6.91, 1.07], "O24": [1.45, 9.15, 1.41], "O25": [8.82, 10.83, 8.64], "O31": [1.11, 2.73, 1.63], "O39": [2.33, 11.49, 11.06], "O40": [9.83, 9.4, 2.29], "O43": [3.97, 11.07, 7.37], "O45": [2.58, 3.91, 10.97], "O46": [2.08, 8.82, 10.5], "O48": [0.41, 2.7, 10.15], "O49": [0.7, 5.49, 0.26], "O51": [10.33, 3.78, 0.21], "O59": [0.15, 11.23, 9.6], "O62": [0.15, 11.44, 0.71], "Sr67": [8.31, 6.99, 3.2], "Sr68": [1.77, 6.73, 2.2], "Sr69": [3.42, 1.29, 9.05], "Sr77": [9.38, 0.5, 10.7], "Sr79": [2.41, 3.86, 6.69], "Sr80": [1.91, 7.35, 5.63], "Sr84": [6.73, 9.59, 9.12], "Ti86": [0.88, 9.9, 11.21], "Ti90": [0.13, 9.52, 2.7], "Ti99": [0.8, 3.85, 11.6], "Ti101": [10.28, 5.17, 1.38], "Al106": [0.84, 0.99, -0.78]}}, {"charge": "+2", "unpaired_electrons": 1, "carriers": "on or beside the defect", "lowest_of_the_charges_tried_at_fermi_levels": "above 2.97 eV and below 3.89 eV", "formation_energy_in_r2scan_ev": -4.73, "correction_included_in_hse06_ev": 0.59, "bonds_of_the_added_Al": "O at 1.71, O at 1.74, O at 1.76, O at 1.80 Å", "atoms_with_most_spin": [{"atom": "Ti86", "spin": 0.84, "from_the_added_atom_angstrom": 2.5, "bonds": "O at 1.83, O at 1.98, O at 2.00, O at 2.15, O at 2.22, O at 2.27 Å"}], "other_minima": [{"uncorrected_energy_over_this_in_hse06_ev": 0.28, "unpaired_electrons": 1}], "unpaired_electrons_tried_in_either_method": [1], "starts": {"HSE06": 3, "r²SCAN": 22}, "largest_force_ev_per_angstrom": 0.02, "relaxed_positions_of_atoms_that_moved_over_0.15_angstrom": {"O11": [4.02, 9.93, 1.67], "O13": [3.21, 4.49, 2.33], "O20": [0.37, 8.13, 3.81], "O22": [9.61, 6.88, 1.04], "O24": [1.37, 9.04, 1.45], "O25": [8.82, 10.83, 8.62], "O31": [1.11, 2.74, 1.64], "O39": [2.42, 11.63, 10.98], "O43": [3.97, 11.08, 7.32], "O45": [2.59, 3.92, 10.99], "O46": [2.23, 8.78, 10.53], "O48": [0.42, 2.75, 10.09], "O49": [0.7, 5.47, 0.25], "O51": [10.32, 3.77, 0.2], "O57": [0.52, 10.96, 3.54], "O59": [0.16, 11.26, 9.51], "O62": [0.19, 11.5, 0.62], "Sr68": [1.75, 6.72, 2.22], "Sr69": [3.45, 1.35, 8.99], "Sr71": [2.3, 6.35, 10.03], "Sr77": [9.42, 0.49, 10.68], "Sr80": [1.89, 7.35, 5.64], "Sr84": [6.73, 9.58, 9.13], "Ti86": [0.93, 9.93, 11.12], "Ti90": [0.1, 9.44, 2.68], "Ti93": [3.74, 8.77, 0.32], "Ti98": [11.41, 0.97, 7.6], "Ti99": [0.8, 3.85, 11.59], "Ti101": [10.27, 5.16, 1.37], "Al106": [0.88, 1.02, -0.88]}}, {"charge": "+1", "unpaired_electrons": 2, "carriers": "some trapped elsewhere in the film", "lowest_of_the_charges_tried_at_fermi_levels": "above 3.89 eV", "formation_energy_in_r2scan_ev": -1.34, "correction_included_in_hse06_ev": 0.2, "bonds_of_the_added_Al": "O at 1.70, O at 1.74, O at 1.76, O at 1.81 Å", "atoms_with_most_spin": [{"atom": "Ti86", "spin": 0.84, "from_the_added_atom_angstrom": 2.5, "bonds": "O at 1.84, O at 1.98, O at 2.00, O at 2.14, O at 2.21, O at 2.26 Å"}, {"atom": "Ti99", "spin": 0.61, "from_the_added_atom_angstrom": 2.9, "bonds": "O at 1.86, O at 1.89, O at 1.97, O at 2.02, O at 2.06 Å"}, {"atom": "Ti101", "spin": 0.23, "from_the_added_atom_angstrom": 5.1, "bonds": "O at 1.82, O at 1.84, O at 1.91, O at 1.93, O at 2.18 Å"}], "other_minima": [{"uncorrected_energy_over_this_in_hse06_ev": 0.61, "unpaired_electrons": 0, "carriers": "on or beside the defect"}, {"uncorrected_energy_over_this_in_hse06_ev": 0.74, "unpaired_electrons": 0, "carriers": "on or beside the defect"}], "unpaired_electrons_tried_in_either_method": [0, 2], "starts": {"HSE06": 3, "r²SCAN": 35}, "largest_force_ev_per_angstrom": 0.035, "relaxed_positions_of_atoms_that_moved_over_0.15_angstrom": {"O10": [11.63, 4.97, 2.73], "O11": [4.03, 9.93, 1.66], "O13": [3.21, 4.49, 2.34], "O20": [0.38, 8.14, 3.8], "O22": [9.58, 6.89, 1.01], "O24": [1.39, 9.05, 1.44], "O25": [8.82, 10.83, 8.62], "O28": [7.62, 8.84, 4.65], "O36": [8.95, 4.63, 2.32], "O39": [2.43, 11.61, 10.96], "O43": [3.98, 11.09, 7.3], "O45": [2.59, 3.95, 11.03], "O46": [2.23, 8.76, 10.51], "O48": [0.42, 2.72, 10.06], "O49": [0.62, 5.57, 0.26], "O51": [10.25, 3.75, 0.12], "O53": [5.07, 2.56, 10.52], "O54": [3.97, 8.33, 8.22], "O55": [6.19, 9.72, 6.75], "O57": [0.52, 10.96, 3.53], "O59": [0.18, 11.24, 9.5], "O62": [0.2, 11.49, 0.6], "Sr67": [8.36, 6.96, 3.16], "Sr68": [1.74, 6.71, 2.19], "Sr69": [3.44, 1.36, 8.98], "Sr71": [2.27, 6.29, 10.06], "Sr73": [7.76, 3.42, 0.56], "Sr77": [9.43, 0.51, 10.68], "Sr80": [1.91, 7.34, 5.62], "Sr81": [4.78, 2.67, 3.7], "Sr84": [6.73, 9.58, 9.11], "Ti86": [0.94, 9.92, 11.1], "Ti87": [4.34, 9.33, 6.79], "Ti90": [0.12, 9.45, 2.66], "Ti93": [3.74, 8.77, 0.3], "Ti98": [11.41, 0.96, 7.6], "Ti99": [0.67, 3.85, 11.65], "Ti101": [10.36, 5.16, 1.3], "Al106": [0.89, 1.02, -0.9]}}]}